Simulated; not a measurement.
{"formula": "BaBiO3", "space_group": "Imma", "property": "plasma frequency and Fermi velocity", "method": {"name": "r²SCAN", "program": "The DFT code and BoltzTraP2 26.3.1", "known_error": "In our tests on 28 metals, its plasma frequencies missed the measured ones by 13% in the median and were mostly too high, most of all in the magnets Fe and FeSn, at 1.7 and 2.6 times the measured."}, "notes": ["BoltzTraP2 interpolated the bands from 3736 irreducible k-points. The sums over the Fermi surface are at 300 K, without spin–orbit coupling. The plasma frequency is Drude's, unscreened. All electrons are taken to have one mean free path λ, which isn't calculated. Correlations that make electrons heavier are left out."], "caution": "The crystal's structure or ground state is in some doubt; see the notes after the results.", "values": {"plasma_frequency_eV": 3.61, "rms_fermi_velocity_1e5_m_per_s": 6.94, "resistivity_times_mean_free_path_1e-16_ohm_m2": 28.3, "lowest_plasma_frequency_eV": 3.41, "highest_plasma_frequency_eV": 3.71, "resistivity_times_mean_free_path_along_best_axis_1e-16_ohm_m2": 26.2, "resistivity_times_mean_free_path_along_worst_axis_1e-16_ohm_m2": 32.4}, "structure": {"cell": {"a": 6.153, "b": 8.701, "c": 6.191}, "sites": [["Ba", "4e", 0, 0.25, 0.4948], ["Bi", "4a", 0, 0, 0], ["O", "4e", 0, 0.25, 0.9322], ["O", "8g", 0.25, 0.0359, 0.25]], "relaxed_in": "r²SCAN", "starting_structure": "a calculated one from the Open Quantum Materials Database"}, "ground_state": {"method": "r²SCAN", "program": "dft", "energy_above_hull_meV_per_atom": 13, "magnetic_order": "none"}, "notes_on_the_results": {"notes": ["The plasma frequency is 3.71 eV along a, 3.70 along c and 3.41 along b, with a root mean square of 3.61. On their own k-mesh, these sums have 0.17 states per eV and atom at the Fermi level.", "The resistivity times λ is 26.2 × 10⁻¹⁶ Ω m² along a, 27.0 along c and 32.4 along b, with a harmonic mean of 28.3.", "The remaining notes are on the crystal's structure and ground state.", "The crystal's relaxation began in space group Pnma with 20 atoms in the primitive cell, and ended within 0.03 Å of the higher symmetry of space group Imma.", "The crystal lies 13 meV per atom above another structure of this formula, a measured one (COD 2100570) in space group C2/m.", "By the formula's charges, its Bi has a partly filled s shell, so in the real crystal those ions may split into two valences and open a gap. In our tests BaBiO₃, SrBiO₃ and BiO₂ were metals with one Bi site, but had gaps in lower forms with two."]}, "run_times": {"this_property": ["r²SCAN single point with band energies (10 atoms, 300 k-points, bands at 77 k-points): 19 s on 4 vCPUs (AMD EPYC).", "r²SCAN single point with band energies, 9 runs (10 atoms, 300 k-points): from 12 s (bands at 206 k-points) to 41 s (bands at 1,868 k-points) on 16 vCPUs (AMD EPYC), summing to 3.3 min.", "BoltzTraP2, band interpolation and Boltzmann transport, 4 runs (10 atoms, 2 bands): from 5 s (77 irreducible k-points) to 14 s (1,331 irreducible k-points) on 4 vCPUs (AMD EPYC), summing to 34 s.", "BoltzTraP2, band interpolation and Boltzmann transport (10 atoms, 2 bands, 3,736 irreducible k-points): 68 s on 32 vCPUs (AMD EPYC).", "Together these used 93 vCPU-minutes."]}}